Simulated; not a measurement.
{"property": "migration barrier, by several methods", "host": "GaN", "host_structure": "wurtzite", "defect": "interstitial Ni", "charge": 0, "unpaired_electrons": 0, "definition": "The highest point of the lowest path that was found on which the guest can travel without end in at least one direction, counted from the defect's lowest form (a form is a relaxed local minimum), at a fixed charge and spin. As for diffusion in equilibrium, the path needn't pass through that form, though a guest that starts there has to get out of it first. The guest may take a host atom's site while that atom stays beside it (within 3.3 Å for the lowest form, unless the path has a lower one, and about 4.7 Å on the way, or 0.3 Å more in the larger cell). It leaves out the energy to form the defect, and any trapping at others. That path is r²SCAN's, for travel within the (0 0 1) plane. A rough first look in r²SCAN tried the charges +2, +1 and 0. This one was taken as the lowest of those over part of the gap. It needn't be the stable one at a given Fermi level.", "in_every_method": "The structures are r²SCAN's, in fixed supercells on the host's r²SCAN lattice, and the other methods' values are at those. A method shares the doubts of those that it builds on. There is no zero-point, thermal or spin–orbit term, and the two functionals have no added dispersion term. The values are for supercells with no spin polarisation, and a state with opposite moments on two parts of the defect can be lower.", "check_against_measurements": "Only the two functionals were set against measurements of anything like this defect. The search can miss a lower form or path, which no later method would mend, and a measured barrier can include trapping or be along a harder direction.", "methods": [{"method": "r²SCAN", "program": "dft", "how": "Plane-wave PAW DFT, on the host's r²SCAN lattice, with the supercell fixed and all atoms free. Forms were relaxed from many starts and joined by climbing-image elastic bands, in r²SCAN at 420 eV, in 96 sites with one mean-value k-point. The search then went on from its low forms and hops in 300 sites with one mean-value k-point. In all it took 74 relaxations and 46 bands in r²SCAN. r²SCAN's barrier is from single points on the deciding structures, at 520 eV with 2×2×2 k-points. Those runs were made earlier, and aren't among the times below.", "known_error": "It missed 10 loosely measured barriers of interstitials, most in nitrides, by 0.43 eV on average (at worst 1.15 too low).", "barrier_eV": 0.91}, {"method": "HSE06", "program": "dft", "how": "r²SCAN's value, plus the change from r²SCAN to HSE06 in self-consistent single points, in 96 sites at 520 eV with one mean-value k-point.", "known_error": "With its own structures it did about as well as r²SCAN on those.", "barrier_eV": 0.88}, {"method": "RPA+ on r²SCAN's orbitals", "program": "dft", "how": "r²SCAN's value, plus the change from r²SCAN to exact exchange with random-phase correlation and a local short-range correction, evaluated once on r²SCAN's orbitals. That is for the whole cell of 96 sites at 500 eV, without the cores' correlation, at the one k-point (½, ½, 0).", "known_error": "It wasn't checked on this sort of defect, and was no nearer than r²SCAN to other guests' measured barriers. Another k-point moved its change by up to 0.24 eV in a test with a small gap, and by 0.03 or less in four others.", "barrier_eV": 0.89, "each_run_with_its_scf": ["30.6 minutes on 32 vCPUs, with 27 GiB", "30.4 minutes on 32 vCPUs, with 27 GiB"]}, {"method": "RPA+ on HSE06's orbitals", "program": "dft", "how": "HSE06's value, plus the change from HSE06 to exact exchange with random-phase correlation and a local short-range correction, evaluated once on HSE06's orbitals. That is for the whole cell of 96 sites at 500 eV, without the cores' correlation, at the one k-point (½, ½, 0).", "known_error": "It wasn't checked on this sort of defect, and was no nearer than r²SCAN to other guests' measured barriers. Other k-points moved its change by up to 0.05 eV in five hops in Si and Ge.", "barrier_eV": 0.89, "each_run_with_its_scf": ["36.5 minutes on 32 vCPUs, with 35 GiB", "42.0 minutes on 32 vCPUs, with 35 GiB"]}, {"method": "CCSD(T) embedded in RPA+", "program": "dft", "how": "The value in RPA+ on HSE06's orbitals, plus the change when coupled cluster with singles, doubles and perturbative triples replaces it for 74 electrons on and around 1 Ni, 2 N and 4 Ga, in the same cell and at the same k-point. It keeps about 8 to 11 virtual natural orbitals for each occupied one, with an MP2 correction for more. The rest of the crystal stays in RPA+.", "known_error": "It wasn't checked on this sort of defect, and was no nearer than r²SCAN to other guests' measured barriers. A larger region or more virtual orbitals moved it by up to 0.03 eV in five simple closed-shell hops.", "barrier_eV": 0.9, "each_run_with_its_scf_and_rpa": ["102.6 minutes on 32 vCPUs, with 43 GiB", "114.3 minutes on 32 vCPUs, with 43 GiB"]}], "warnings_in_those_runs": {"correlation_precision": "With these settings, the correlated method runs partly below double precision."}, "structures": {"about": "r²SCAN's places in the smaller cell, in Å, of the atoms near the change, at the minimum and then at the saddle, where like atoms are paired by nearness. The saddle needn't lie beside the minimum, so the arrows needn't show a single hop, and an atom's periodic image may be nearer to the guest than the place that is shown. A star marks CCSD(T)'s region.", "unit_cell_ang": [[3.183, 0.0, 0.0], [-1.591, 2.757, 0.0], [0.0, 0.0, 5.183]], "supercell_ang": [[0.0, 0.0, -10.367], [9.549, -5.513, 0.0], [-9.549, -5.513, 0.0]], "atoms": ["Ni* 0.00 0.00 0.00 → 0.12 0.38 -0.59", "N* -0.48 1.81 0.16 → -0.29 1.72 0.65", "Ga* -0.29 3.54 0.87 → -0.28 3.56 0.90", "N* 1.34 -1.31 0.17 → 1.34 -1.14 0.23", "Ga* -1.98 0.78 0.92 → -1.90 0.75 0.93", "Ga* -0.30 1.69 -1.78 → -0.37 1.79 -2.07", "Ga* 1.57 0.88 1.04 → 1.46 0.81 1.05", "N 1.33 0.76 -2.40 → 1.34 0.71 -2.43", "N -1.93 -1.12 0.21 → -1.89 -1.11 0.24", "Ga -0.31 -2.11 0.92 → -0.27 -2.02 0.87", "Ga 1.32 -1.11 -1.78 → 1.35 -1.19 -1.79", "Ga -1.87 -1.09 -1.75 → -1.85 -1.06 -1.73", "Ga -0.28 1.68 3.45 → -0.29 1.68 3.40", "N -1.89 0.75 -2.40 → -1.96 0.75 -2.48", "N -0.27 3.51 2.82 → -0.28 3.56 2.87", "N -1.88 0.75 2.85 → -1.91 0.72 2.89", "N -1.89 4.44 0.23 → -1.87 4.44 0.22", "N 1.37 0.78 2.92 → 1.37 0.73 2.94", "N -3.52 1.68 0.22 → -3.46 1.66 0.22", "N -0.29 -2.03 -2.40 → -0.28 -2.05 -2.39", "N -0.28 3.53 -2.39 → -0.29 3.61 -2.44", "N 1.32 4.42 0.23 → 1.32 4.44 0.23", "Ga 2.91 1.67 -1.74 → 2.88 1.65 -1.71", "N 3.02 1.73 0.22 → 2.97 1.69 0.25"]}, "run_times": ["r²SCAN single point, in the DFT code, 2 runs (97 atoms): 10 to 11 s each on 16 vCPUs (AMD EPYC).", "HSE06 single point, in the DFT code, 2 runs (97 atoms): 61 to 63 s each on 16 vCPUs (AMD EPYC).", "RPA+ single point on r²SCAN's orbitals, in the DFT code, 2 runs (97 atoms): 1,829 to 1,838 s each on 32 vCPUs (AMD EPYC).", "RPA+ single point on HSE06's orbitals, in the DFT code, 2 runs (97 atoms): 2,194 to 2,522 s each on 32 vCPUs (AMD EPYC).", "CCSD(T) within RPA+ single point on HSE06's orbitals, in the DFT code, 2 runs (97 atoms): 6,156 to 6,860 s each on 32 vCPUs (AMD EPYC)."]}